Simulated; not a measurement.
{"formula": "Zr2NiZn", "space_group": "P4/mmm", "property": "orbital make-up of the electronic states", "method": {"name": "r²SCAN, with Löwdin's projections of the states", "program": "our DFT code", "known_error": "In our tests on 61 crystals, our DFT code and VASP agreed within 0.05 eV on a centre and 1 point on a share nine times in ten, but another choice of orbitals often changes a share by 10 to 60% of itself, and typically moves a centre by 0.1 eV, or by 0.3 for an early metal's d and 0.7 for a metal's p."}, "notes": ["Our DFT code projects the states on free atoms' orbitals, made orthogonal by Löwdin's method, and our own script averages over energy, so counts and shares are approximate.", "A shell's centre is the mean energy of the middle 80% of its filled states, over all its element's atoms, and its marks are the means around their 10% and 90% points. Its count includes its share of the bonds, so a formally empty shell has one too.", "In our tests against measurement (in arXiv:1505.05245 and arXiv:2007.11150), r²SCAN put the d states of Zn and Cd 1.6 to 3.2 eV too high.", "Energies are from the Fermi level, and states are counted down to −12 eV, or −17 for Zr 4d and Zn 3d. A shell may have gaps between its marks, so its centre is a mean and needn't be a level. Weight in a distant band can pull a mark far out, and the centre too.", "Densities of states are of both spins, and are converged to about 5%, except beside narrow peaks and in dips. Those at the Fermi level are averaged over about 0.1 eV, so beside a steep edge they take in its tail.", "The rest of the states lies in shells that aren't named, such as most elements' outer s, or in no orbital, as between the atoms. Most metals' empty p shells aren't projected on, so their neighbours' counts and shares take in part of that weight."], "caution": "The crystal's structure or ground state is in some doubt; see the notes after the results.", "structure": {"cell": {"a": 3.269, "c": 6.512}, "sites": [["Zr", "2g", 0, 0, 0.2384], ["Ni", "1c", 0.5, 0.5, 0], ["Zn", "1d", 0.5, 0.5, 0.5]], "relaxed_in": "r²SCAN", "starting_structure": "a calculated one from the Alexandria database"}, "values": {"filled_shells": {"Zr 4d": {"electrons_per_atom": 3.3, "centre_eV": -2.05, "lower_mark_eV": -4.5, "upper_mark_eV": -0.4}, "Ni 3d": {"electrons_per_atom": 8.8, "centre_eV": -2.29, "lower_mark_eV": -3.2, "upper_mark_eV": -1.0}, "Zn 3d": {"electrons_per_atom": 9.9, "centre_eV": -7.38, "lower_mark_eV": -7.5, "upper_mark_eV": -7.2}}, "states_at_the_fermi_level_per_eV_per_atom": 0.64, "mean_states_per_eV_per_atom_in_ranges_from_the_fermi_level": {"−1.5 to 0 eV": 0.82, "−0.3 to 0 eV": 0.64, "0 to 0.3 eV": 0.69, "0 to 1.5 eV": 0.83}, "shares_at_the_fermi_level_percent": {"Zr 4d": 61, "Ni 3d": 21, "the rest": 18}, "states_at_the_fermi_level_per_eV_per_atom_of_its_element": {"Zr 4d": 0.78, "Ni 3d": 0.54, "Zn 3d": 0.008}}, "ground_state": {"method": "r²SCAN", "program": "our DFT code", "energy_above_hull_meV_per_atom": 92, "magnetic_order": "antiferromagnetic"}, "notes_on_the_results": {"notes": ["Within 1.5 eV of the Fermi level the density of states, per eV and atom and averaged over about 0.1 eV, is highest (1.08) at +0.80 eV. Within 1.5 eV of the Fermi level it is lowest (0.62) at −0.15 eV.", "The remaining notes are on the crystal's structure and ground state.", "DFT often gives a metal weak moments that the real one lacks, so this one's may not be real."]}, "run_times": {"this_property": ["Our DFT code, r²SCAN single point with density of states (8 atoms, 363 k-points, 2,000-point k-mesh for the density of states, spin-polarised): 23 s on 16 vCPUs (Intel Xeon)."]}}